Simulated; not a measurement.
{"formula": "Sc2NiPdC", "space_group": "P4/mmm", "property": "optical response and colour of a metal", "method": {"name": "r²SCAN", "program": "dft", "known_error": "In our tests on 21 metals, its reflectance near 633 nm missed the measured one by 4 percentage points in the median, but by 19 to 28 in copper, TiN and AuAl₂, and in an earlier test by 38 in VN."}, "notes": ["The spectrum is that of independent particles, without local fields or spin–orbit coupling. The free electrons' damping isn't calculated, but taken as 0.1 eV. The transitions between bands are smeared by 0.1 eV, and their lifetimes, which would smooth peaks and dips, are left out.", "A reflectance is a flat surface's at normal incidence, and the colour is that of its mirror reflection in daylight. They and ε are means over polarisations. The film is free-standing and has that mean ε, and the sunlight is AM1.5G. The sphere is far smaller than the wavelength, and a value for a range is a mean over photon energy. The dip is the lowest clear local minimum from 390 to 750 nm, and its place is only rough.", "The lowest plasmon is taken as the first energy at which ε₁ rises through zero with an ε₂ under 2, or under 5 if that zero is sharp. The strongest peak of energy loss can lie far higher. Over 8 eV ε₁ often grazes zero, so the plasmon can be many eV wide, and another zero could have counted. Its energy hasn't been tested against measurement."], "structure": {"cell": {"a": 4.561, "c": 3.596}, "sites": [["Sc", "2e", 0, 0.5, 0.5], ["Ni", "1a", 0, 0, 0], ["Pd", "1c", 0.5, 0.5, 0], ["C", "1b", 0, 0, 0.5]], "relaxed_in": "r²SCAN", "starting_structure": "a calculated one from the Alexandria database"}, "values": {"unscreened_plasma_energy_of_free_electrons_eV": 3.41, "least_unscreened_plasma_energy_over_polarisations_eV": 3.11, "polarisation_of_plasmon_and_onset": "along c", "lowest_plasmon_eV": 8.19, "interband_onset_eV": null, "reflectance_percent": {"450 nm": 37, "550 nm": 53, "633 nm": 51, "650 nm": 52}, "permittivity_at_633_nm": {"ε1": -1.0, "ε2": 15}, "dip_in_reflectance": {"wavelength_nm": 410, "reflectance_percent": 30}, "interband_ε2": {"0.5 eV": 43, "0.75 eV": 27, "1 eV": 31, "1.25 eV": 27, "1.5 eV": 19, "2 eV": 15, "3 eV": 6.2, "5 eV": 8.9}, "plasmonic_quality_−ε1/ε2_at_633_nm": 0.07, "colour_CIELAB": {"L*": 77, "a*": -5, "b*": 15, "C*": 16}, "sunlight_absorbed_by_an_opaque_piece_percent": 45, "daylight_through_a_10_nm_film_percent": 32, "width_of_hyperbolic_range_eV": 0.0, "absorption_of_a_small_sphere_in_water_um2_per_um3": {"400 to 700 nm": 23, "700 to 1350 nm": 6.6}, "mean_interband_ε2_from_800_to_2500_nm": 28}, "ground_state": {"method": "r²SCAN", "program": "dft", "energy_above_hull_meV_per_atom": 48, "magnetic_order": "none"}, "notes_on_the_results": {"notes": ["The free electrons' plasma energy is 3.41 eV (3.1 across c and 4.0 along c). The plasmon is given for light polarised along c, where the crystal conducts best. That polarisation's ε₁ first rises through zero at 1.62 eV, but with an ε₂ of 13 that is too damped to count as a plasmon. The lowest zero that is sharp, or has little loss, is the plasmon at 8.19 eV.", "Up to 8 eV, the mean ε₂ of the transitions between bands has a local peak of 11 at 3.7 eV. For light polarised along c, the ε₂ of the transitions between bands is already over 1 at 0.3 eV, the lowest energy that is looked at, so no onset is given. A clear window, in which it stays under 1 just above the plasmon, is looked for only where the plasmon lies under 5 eV.", "At 633 nm, by axis, ε is −2.9 + 14i across c and 2.8 + 18i along c. Depending on the polarisation, it reflects 52% across c and 49% along c, a contrast of 3 points.", "Between 0.5 and 5 eV, a small sphere of it in water absorbs with its most prominent peak at 2.68 eV, where its cross-section for each volume is 33 μm² per μm³ and ε is 0.20 + 6.0i for the polarisation that absorbs most. By 5 eV that cross-section has risen further, to 48. The sphere's plasmon needs ε₁ near −3.5 and a small ε₂.", "From 4.37 eV to 5.36 eV, ε₁ is negative for one polarisation and positive for another, and that is the widest of several such stretches. But to count as hyperbolic it has to be larger in size than ε₂ in both, and no such range is 0.05 eV wide. Within that stretch it comes nearest at 4.99 eV, where ε is 2.3 + 8.8i across c and −2.3 + 9.0i along c."]}, "run_times": {"this_property": ["r²SCAN single point with independent-particle optics (5 atoms, 768 k-points, 384-point k-mesh for the optics, 77 bands, k·p interpolation between the k-points): 32 s on 4 vCPUs (AMD EPYC)."]}}